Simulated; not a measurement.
{"step": "Mo(N(CH3)2)2* → Mo(N(CH3)2)* + N(CH3)2*", "face": "Mo(111)", "about": "Part of a network of reactions for the thermal atomic layer deposition of Mo on itself. The slab was cut from the crystal at rev-vdW-DF2's lattice (a = 3.149 Å), and is 9.7 Å thick, with its lowest 50% of atoms held. In rev-vdW-DF2 its surface energy is 8% above that of the lowest face that was tried, (110). In rev-vdW-DF2's tests of this slab with Cl, CO and an adatom, a finer k-mesh than the energies' moved an energy of adsorption by up to 0.03 eV (1.5%), a wider cell (where the site was the same) by 0.010 eV (0.6%), and more held layers by 0.06 eV (3.7%), where the percentages are of those energies' mean size.", "method": "Plane-wave PAW DFT in our DFT code. rev-vdW-DF2 made the structures and vibrations, from starts that learned potentials proposed, and r²SCAN+rVV10, optB88-vdW and RPBE are single points on those structures. optB88-vdW is close kin to rev-vdW-DF2, so their agreement shows little, and RPBE has no dispersion, so it binds large fragments too weakly. A star marks what is adsorbed. Each fragment is alone in its cell on a clean face, where a film that grows is crowded and rough. Energies are electronic, with no zero-point energy unless they say so. The slab is Mo84, with its lowest 42 atoms held, in a cell of 1.20 nm² by 27.5 Å, with a dipole correction. Its k-mesh is 2×2 shifted for structures and 3×3 shifted for energies, which are extrapolated from a Gaussian smearing of 0.2 eV. Each energy had a search for lower electronic states. rev-vdW-DF2's also tested for a magnet, and the other methods have spin only where it found one. Wavenumbers are with the slab held still, so by the reduced mass the stretch of a bond to one of its atoms is too low, by up to about half where that atom is much the lighter. Reactants and products are each at their lowest found, and apart, from runs that aren't among those timed here. Atoms count as bonded within 1.22 times the sum of their covalent radii plus 0.1 Å, and hollows of different stacking aren't told apart.", "search": "The learned potential PET-MAD began 18 scans and 40 guesses with the bonds half made, and refined the lowest, which it also tried at 24 other places. Another learned potential climbed from 32 copies of the lowest tops. DFT tried 2 of the lowest paths, and a lower one may exist. Moves between sites and conformers are taken to be faster than the step. One calculator jumped between all these structures, which is the likely cause of any warning on its trajectory's energy.", "known_errors": ["Against 15 barriers of small molecules on Ru, Rh, Ir and NiAl, derived from measurements (three are those of functionals that match molecular beams, one of them RPBE), the mean absolute error was 0.41 eV (46% of the mean size) in rev-vdW-DF2, 0.50 (55%) in r²SCAN+rVV10, 0.35 (39%) in optB88-vdW and 0.16 (18%) in RPBE. On average rev-vdW-DF2 put the 7 from the gas 0.56 eV (77%) too low, the 5 splittings on the surface 0.29 eV (31%) too low and the 3 recombinations 0.28 eV (22%) too high. In rev-vdW-DF2, 29 differences between them of over 0.2 eV (0.87 on average) were 58% off, and 86% had the right sign. So rev-vdW-DF2 missed our pass mark (0.2 eV and 25%, with differences under 50% off and 85% right in sign). RPBE met it. Trends between faces are barely tested. No measured case had a halogen, a precursor or a large ligand, or was on Mo or a silicide.", "In all 26 whole reactions that were checked against tabulated enthalpies (of metal halides, carbonyls and RuO₄), all four methods put the way from the gaseous precursor to the film too far uphill, by a mean 1.6 to 1.9 eV a molecule (47% to 57% of the mean size). Their spread doesn't show this error, and how it's shared among the steps is unknown.", "A random 162 steps were searched again on PET-MAD alone, about three times as hard and from another seed. In rev-vdW-DF2 its top was over 0.1 eV lower (about 14% of a typical barrier) in 24, and that much higher in 11. Only 10 of the lower ones were converged saddles that lead to the products, and those were at most 0.5 eV lower.", "As a test of the program alone, VASP made r²SCAN+rVV10 single points on the same structures for 1099 steps of smaller fragments without spin. Its barriers differed from our DFT code's by a mean 0.004 eV (0.6% of their mean size), and by at most 0.03."], "outcome": "The top is a saddle that was converged on DFT's forces, with a negative curvature along its mode. DFT relaxations from its two sides gave the structures before and after it. Those could stop at 0.05 eV/Å, so either may be a shelf and no true minimum.", "top_above_the_reactants_eV": {"rev-vdW-DF2": 0.48, "r²SCAN+rVV10": 0.53, "optB88-vdW": 0.46, "RPBE": 0.41, "range": "0.12 eV, 26% of their mean size (0.07 eV without RPBE)"}, "reaction_energy_eV": {"rev-vdW-DF2": 0.08, "r²SCAN+rVV10": 0.01, "optB88-vdW": 0.11, "RPBE": 0.2, "range": "0.19 eV, of values near zero (0.10 eV without RPBE)", "signs": "too near zero to tell"}, "rates": {"about": "By transition-state theory, at kT/h over the highest in free energy of the top and the two sides, with no tunnelling, diffusion or count of equivalent paths. Where two fragments meet, a constant is per site, and is to be multiplied by both coverages. The adsorbate's atoms vibrate harmonically on a rigid slab, with imaginary modes and those under 50 cm⁻¹ raised to that, which understates the entropy of what is loosely bound.", "°C": [200, 300, 400], "forward": {"rev-vdW-DF2_zero_point_change_to_the_top_eV": -0.04, "rev-vdW-DF2_prefactor_over_the_top_at_300_°C_per_s": "2.2e+13", "log10_rate_constant_per_s": {"rev-vdW-DF2": [8.6, 9.5, 10.1], "r²SCAN+rVV10": [8.2, 9.1, 9.8], "optB88-vdW": [8.9, 9.7, 10.3], "RPBE": [9.4, 10.2, 10.7], "range": [1.2, 1.1, 0.9], "range_without_RPBE": [0.7, 0.6, 0.5]}}, "backward": {"rev-vdW-DF2_zero_point_change_to_the_top_eV": 0.0, "rev-vdW-DF2_prefactor_over_the_top_at_300_°C_per_s": "9.9e+12", "log10_rate_constant_per_s": {"rev-vdW-DF2": [8.7, 9.5, 10.0], "r²SCAN+rVV10": [7.5, 8.5, 9.1], "optB88-vdW": [9.3, 10.0, 10.4], "RPBE": [10.8, 11.2, 11.5], "range": [3.3, 2.7, 2.4], "range_without_RPBE": [1.8, 1.5, 1.3]}}}, "in_rev-vdW-DF2": {"apart": {"Mo(N(CH3)2)2*": "Mo to 7 Mo; N to 1 Mo (×2)", "Mo(N(CH3)2)*": "Mo to 7 Mo; N to 1 Mo", "N(CH3)2*": "N to 2 Mo"}, "along_the_path": {"before": {"eV_against_the_top_on_the_structures_mesh": -0.46, "parting_Mo1–N15_Å": 2.19, "bonded": "Mo to 7 Mo; N to 1 Mo (×2)"}, "top": {"eV_against_the_top_on_the_structures_mesh": 0.0, "parting_Mo1–N15_Å": 3.69, "bonded": "Mo to 7 Mo; N to 1 Mo (×2)"}, "after": {"eV_against_the_top_on_the_structures_mesh": -0.56, "parting_Mo1–N15_Å": 4.34, "bonded": "Mo to 7 Mo; N to 1 Mo; N to 2 Mo"}}, "at_the_top": {"bonds_to_the_slab_Å": {"Mo1–Mo(s)": [2.49, 2.64, 2.64, 2.7, 3.01, 3.03, 3.07], "N6–Mo(s)": [2.19], "N15–Mo(s)": [2.01]}, "own_bonds_Å": {"Mo1–N6": 2.16, "C2–N6": 1.48, "N6–C7": 1.48, "C11–N15": 1.46, "N15–C16": 1.46}, "bader_charge_e": -0.76, "bader_charges_e": {"Mo1": 0.24, "C2": 0.29, "N6": -1.12, "C7": 0.3, "C11": 0.32, "N15": -1.08, "C16": 0.32}, "work_function_eV": {"clean": 4.27, "with_it": 3.67}, "d_band_centre_of_the_bonded_atoms_when_clean_eV": -0.17, "largest_move_of_a_slab_atom_Å": 0.25, "wavenumbers_cm-1": "46i 54 64 72 90 103 139 143 147 182 194 207 216 217 227 263 273 302 380 479 500 891 922 1007 1020 1043 1062 1093 1094 1114 1124 1193 1211 1368 1374 1389 1396 1405 1411 1416 1421 1425 1427 1433 1441 2822 2837 2870 2872 2887 2897 2918 2925 2980 2984 2993 3006", "structure_Å": "Mo1 0.00 0.00 0.92; C2 -0.50 -2.31 3.00; H3 0.30 -2.80 2.42; H4 -1.20 -3.08 3.35; H5 -0.04 -1.83 3.89; N6 -1.19 -1.30 2.17; C7 -2.24 -0.66 2.98; H8 -2.98 -1.41 3.33; H9 -2.77 0.10 2.39; H10 -1.80 -0.18 3.88; C11 -2.47 3.37 2.67; H12 -3.24 2.84 2.10; H13 -2.39 2.93 3.68; H14 -2.81 4.43 2.81; N15 -1.19 3.33 1.99; C16 -0.16 4.03 2.75; H17 -0.43 5.10 2.88; H18 -0.05 3.58 3.76; H19 0.81 3.98 2.23; Mo(s) -0.02 0.03 -1.57; Mo(s) -2.52 0.55 -0.68; Mo(s) 1.67 2.02 -0.67; Mo(s) 0.83 -2.40 -0.70; Mo(s) -1.72 -1.92 0.14; Mo(s) -0.81 2.41 0.24; Mo(s) 2.47 -0.40 0.07"}}, "run_times": ["a search for a fragment's poses with the learned potential PET-MAD (103 atoms): 844 s on 16 vCPUs (AMD EPYC).", "a search for a step's saddles with the learned potential PET-MAD (103 atoms): 894 s on 16 vCPUs (AMD EPYC).", "rev-vdW-DF2 search for a saddle and its ends in our DFT code, with the learned potential PET-MAD choosing the steps, 2 runs (103 atoms): 811 to 1,085 s each on 16 vCPUs (AMD EPYC, Intel Xeon).", "rev-vdW-DF2 relaxation of a slab in our DFT code (84 atoms): 71 s on 16 vCPUs (Intel Xeon).", "rev-vdW-DF2 single point on a slab in our DFT code, with a search for lower electronic states, 3 runs (84 to 103 atoms): 73 to 1,778 s each on 16 vCPUs (AMD EPYC, Intel Xeon).", "r²SCAN+rVV10 single point on a slab in our DFT code, with a search for lower electronic states, 2 runs (84 to 103 atoms): 220 to 538 s each on 16 vCPUs (AMD EPYC, Intel Xeon).", "optB88-vdW single point on a slab in our DFT code, with a search for lower electronic states, 2 runs (84 to 103 atoms): 70 to 122 s each on 16 vCPUs (AMD EPYC).", "RPBE single point on a slab in our DFT code, with a search for lower electronic states, 2 runs (84 to 103 atoms): 80 to 119 s each on 16 vCPUs (AMD EPYC, Intel Xeon).", "searches for saddles and their ends with a learned potential, and not DFT (103 atoms): 32 s on one shared H100.", "rev-vdW-DF2 force constants of an adsorbate by finite differences in our DFT code, 4 runs (103 atoms): 713 to 2,174 s each on 16 vCPUs (AMD EPYC, Intel Xeon)."]}